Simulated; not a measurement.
{"material": "amorphous SiO₂/largely crystalline HfO₂ with an oxide layer of 75% V and 25% W", "family": "dipole layers between amorphous silica and largely crystalline hafnia", "design": {"dopant": "W", "codopant": "V", "share": 75}, "added_cations_1e14_per_cm2": {"V": 5.44, "W": 1.81}, "method": "Learned potentials made this structure. NEP89 quenched the two films, and PET-MAD relaxed them, and then, with every mass set to 25 u, melted the middle of the stack at 5000 K, held it at 3200 K for 4.5 ps, cooled it to 1400 K in 9 ps and then to 100 K, and relaxed it. r²SCAN at 500 eV (PAW, Γ point, dipole correction) then relaxed it for up to 12 steps, towards 0.12 eV/Å. Atoms tagged 0 stayed where the potentials put them, and those tagged 2 moved as one body. The undoped stacks' and crystalline oxides' values were calculated beforehand in the DFT code, with the same PAW files. A threshold shift is the vacuum step of a blank, which is the same stack with a layer of HfO₂, less this stack's.", "check_against_measurements": "This method missed its check: for six elements, differences between mean shifts were 0.32 V off, where 0.25 was allowed and predicting no change gives 0.44. That supports a large change's direction, and not its size. The other quantities are unchecked. No measured shift was compared for V. No measured shift was compared for W.", "limits": "There is no silicon channel, gate metal or fixed charge, and the layer was put at the interface by hand. The potentials have no explicit long-range electrostatics. PET-MAD's energies favour large dipoles more than r²SCAN's do, so it probably exaggerates differences between layers. The slab's free faces can set its gap. The melt's height is fixed by an assumed volume for each oxide, which the added thickness mostly repeats.", "note": "This is one small glass. Its step scatters from glass to glass by 0.6 to 1.2 V, depending on the layer, so only the mean of many is a prediction. A state's shares are as the DFT code divides it among the atoms, and another division would give other shares.", "zero_of_the_shifts": "The blank only adds HfO₂ to HfO₂, which should shift nothing, yet its vacuum step lies 0.26 ± 0.05 V from that of the stack with no layer, for an unknown cause. So the zero of these shifts is unsure by about that much, and those from the blank were mostly more negative than the measured ones. This layer's mean shift is negative from the blank and positive from the stack with no layer, so the calculation doesn't show which way it moves a threshold.", "threshold_shift_of_all_cells_V": {"mean": -0.19, "standard_error": 0.072, "cells": 119, "mean_from_the_stack_with_no_layer": 0.081}, "r2SCAN": {"vacuum_step_hafnia_less_silica_eV": -2.42, "slab_gap_eV": 2.729, "highest_filled_state_shares": {"O": 0.96, "Si": 0.03, "Hf": 0.0, "W": 0.0, "V": 0.01}, "lowest_empty_state_shares": {"O": 0.29, "Si": 0.01, "Hf": 0.02, "W": 0.03, "V": 0.67}, "threshold_shift_V": 0.514, "largest_force_left_eV_per_angstrom": 0.208, "dopants": {"V": {"effective_coordination_number": 3.62, "oxygen_bond_angstrom": 1.704, "share_of_its_oxygens_on_Si": 0.19, "share_of_its_oxygens_on_Hf": 0.38}, "W": {"effective_coordination_number": 4.5, "oxygen_bond_angstrom": 1.84, "share_of_its_oxygens_on_Si": 0.09, "share_of_its_oxygens_on_Hf": 0.82}}, "Si_O_Si_bridges": 45, "oxygens_on_one_Si": 6, "O_O_bonds": 0}, "structure_from_the_learned_potentials": {"cell_angstrom": [10.5, 10.5, 30.0], "elements": "O O O O O Si O Si O O O O Si O Si O Si O Si O O O O Si O Si Si Si O Si O O O Si O Si Si O Si Si O O Si O O Si O Si O O O O O O O Si Si O O O O Si O O O O O O Si O O Si O Hf O O O O Hf Hf O O Hf O O Hf O O Hf O Hf O O O O O Hf O Hf O O O O O O O Hf O O O Hf Hf Hf O O Hf O Hf Hf O O O Hf Hf Hf O O O O O O Hf Hf Hf O O Hf O O O O O O Hf O W O O V V O O V O O V O O O W O O O V O V O O O O O O O", "tags": "00010111010101100110000000010110111000000010110111001100010111111011110112222121121122112121222212112222122121122112121222111122211211121111121211111111111111111111111111111", "positions_angstrom": [[1.98, 3.914, 7.812], [7.871, 2.614, 7.93], [5.545, 5.747, 6.434], [4.415, 7.41, 9.46], [4.013, 0.08, 5.854], [2.541, 2.183, 11.204], [2.359, 6.654, 11.226], [2.305, 5.076, 10.789], [9.98, 6.447, 5.052], [7.508, 3.458, 12.278], [4.756, 4.007, 8.202], [4.622, 10.088, 12.462], [0.583, 4.335, 8.542], [6.14, 9.295, 10.302], [3.513, 7.724, 10.788], [0.914, 9.46, 8.791], [7.845, 2.907, 6.315], [1.888, 3.657, 11.525], [2.132, 10.344, 9.446], [8.814, 4.104, 5.794], [8.344, 1.584, 5.479], [6.611, 7.559, 8.111], [1.002, 4.284, 5.398], [5.262, 9.753, 6.47], [1.362, 9.98, 6.278], [8.335, 0.04, 6.002], [10.143, 5.045, 5.893], [7.109, 2.224, 11.292], [5.351, 8.254, 5.846], [5.999, 7.203, 12.713], [5.942, 4.225, 17.904], [2.798, 0.661, 8.105], [9.376, 5.368, 12.166], [6.104, 9.836, 11.846], [3.327, 1.829, 12.565], [9.176, 7.733, 5.691], [5.084, 4.227, 6.632], [10.095, 8.07, 6.987], [2.203, 3.553, 6.224], [0.196, 9.522, 7.343], [6.27, 3.27, 6.064], [4.989, 9.603, 8.057], [3.889, 0.618, 13.47], [9.394, 0.018, 7.257], [8.387, 1.892, 10.342], [4.604, 3.538, 9.722], [2.123, 1.965, 5.919], [4.976, 5.947, 15.393], [6.778, 0.811, 11.986], [5.958, 2.926, 10.363], [6.756, 10.362, 6.341], [8.835, 9.25, 5.073], [4.58, 7.523, 11.996], [6.81, 8.628, 12.682], [10.26, 2.956, 8.714], [2.582, 0.539, 6.506], [6.294, 7.138, 6.564], [2.917, 9.21, 10.374], [7.734, 7.048, 5.883], [5.629, 6.91, 14.272], [8.288, 4.467, 9.968], [7.964, 4.876, 11.563], [6.825, 6.02, 11.908], [5.854, 4.643, 15.437], [1.651, 0.957, 10.568], [10.331, 5.324, 7.495], [3.888, 4.821, 10.428], [1.036, 5.203, 9.785], [8.707, 3.022, 9.245], [3.569, 2.342, 9.964], [3.7, 4.014, 5.816], [5.58, 8.453, 9.028], [8.24, 8.292, 19.054], [1.856, 7.336, 23.42], [5.353, 0.653, 24.948], [0.105, 0.966, 23.121], [5.352, 3.46, 24.886], [7.139, 2.382, 19.386], [8.856, 2.086, 23.415], [5.387, 1.059, 19.576], [8.758, 7.519, 21.325], [1.853, 0.653, 24.943], [3.45, 3.497, 20.763], [7.066, 10.422, 19.34], [5.357, 8.713, 24.894], [5.356, 7.337, 23.424], [6.643, 6.36, 19.323], [3.735, 9.785, 18.967], [3.606, 10.002, 24.519], [1.965, 7.707, 21.166], [0.107, 10.004, 24.517], [8.86, 8.237, 16.565], [3.605, 0.968, 23.128], [8.856, 5.901, 24.945], [5.35, 5.9, 24.948], [7.109, 8.745, 22.943], [2.061, 0.62, 18.655], [0.105, 6.22, 23.126], [8.769, 1.064, 19.589], [1.688, 2.132, 17.276], [1.854, 5.9, 24.941], [3.605, 6.22, 23.125], [1.852, 3.46, 24.88], [7.104, 6.221, 23.132], [0.148, 7.248, 19.412], [3.598, 3.49, 22.93], [0.102, 4.749, 24.51], [5.464, 7.621, 21.323], [0.105, 8.74, 22.94], [8.454, 5.378, 17.571], [0.157, 3.578, 20.798], [3.601, 4.75, 24.512], [5.354, 2.086, 23.419], [8.88, 2.372, 21.31], [8.535, 4.89, 14.773], [7.106, 10.003, 24.524], [5.339, 2.329, 21.275], [1.854, 2.085, 23.412], [7.166, 8.898, 20.773], [1.858, 8.711, 24.889], [8.854, 3.462, 24.884], [0.1, 3.491, 22.927], [7.583, 4.119, 16.294], [1.924, 6.245, 19.422], [10.498, 8.716, 20.831], [8.777, 4.798, 20.557], [7.103, 3.494, 22.933], [7.105, 0.971, 23.134], [8.857, 8.712, 24.897], [7.024, 10.082, 16.128], [1.924, 6.647, 17.331], [7.103, 4.751, 24.517], [7.095, 3.696, 20.879], [3.871, 8.665, 20.818], [3.492, 1.928, 19.451], [8.86, 0.654, 24.945], [8.805, 6.335, 19.191], [1.832, 4.893, 20.97], [5.282, 4.698, 20.561], [3.387, 5.679, 15.08], [1.772, 2.388, 21.331], [3.614, 8.744, 22.938], [1.079, 10.165, 20.047], [8.856, 7.339, 23.425], [1.701, 10.005, 17.074], [5.16, 5.519, 18.756], [1.11, 4.54, 16.313], [4.178, 9.087, 16.241], [1.572, 9.675, 15.366], [6.007, 0.942, 16.01], [8.943, 10.101, 20.981], [5.218, 1.131, 17.491], [4.476, 8.461, 17.674], [4.879, 6.537, 17.006], [2.601, 0.009, 14.213], [9.946, 4.886, 13.796], [9.379, 2.947, 16.812], [5.301, 10.102, 21.012], [7.085, 2.197, 15.903], [0.448, 3.407, 17.463], [0.023, 2.217, 19.235], [3.395, 4.717, 18.974], [4.951, 1.096, 14.595], [1.869, 6.343, 15.641], [0.073, 3.438, 13.81], [8.087, 9.287, 17.45], [3.829, 7.227, 19.234], [2.011, 7.959, 15.106], [0.434, 4.685, 18.898], [9.227, 0.041, 17.885], [0.08, 9.886, 14.918], [6.068, 8.656, 17.956], [0.571, 6.079, 14.458]]}, "structure_after_r2SCAN": {"cell_angstrom": [10.5, 10.5, 30.0], "elements": "O O O O O Si O Si O O O O Si O Si O Si O Si O O O O Si O Si Si Si O Si O O O Si O Si Si O Si Si O O Si O O Si O Si O O O O O O O Si Si O O O O Si O O O O O O Si O O Si O Hf O O O O Hf Hf O O Hf O O Hf O O Hf O Hf O O O O O Hf O Hf O O O O O O O Hf O O O Hf Hf Hf O O Hf O Hf Hf O O O Hf Hf Hf O O O O O O Hf Hf Hf O O Hf O O O O O O Hf O W O O V V O O V O O V O O O W O O O V O V O O O O O O O", "tags": "00010111010101100110000000010110111000000010110111001100010111111011110112222121121122112121222212112222122121122112121222111122211211121111121211111111111111111111111111111", "positions_angstrom": [[1.98, 3.914, 7.812], [7.871, 2.614, 7.93], [5.545, 5.747, 6.434], [4.452, 7.424, 9.484], [4.013, 0.08, 5.854], [2.526, 2.142, 11.246], [2.399, 6.641, 11.222], [2.341, 5.064, 10.793], [9.98, 6.447, 5.052], [7.478, 3.488, 12.25], [4.756, 4.007, 8.202], [4.641, 10.096, 12.211], [0.583, 4.335, 8.542], [6.267, 9.284, 10.246], [3.536, 7.73, 10.796], [0.914, 9.46, 8.791], [7.845, 2.907, 6.315], [1.955, 3.654, 11.568], [2.13, 10.34, 9.44], [8.814, 4.104, 5.794], [8.344, 1.584, 5.479], [6.611, 7.559, 8.111], [1.002, 4.284, 5.398], [5.262, 9.753, 6.47], [1.362, 9.98, 6.278], [8.335, 0.04, 6.002], [10.143, 5.045, 5.893], [7.126, 2.229, 11.274], [5.351, 8.254, 5.846], [6.073, 7.207, 12.651], [6.155, 3.72, 17.59], [2.798, 0.661, 8.105], [9.44, 5.239, 12.141], [6.175, 9.849, 11.766], [3.184, 1.683, 12.659], [9.176, 7.733, 5.691], [5.084, 4.227, 6.632], [10.095, 8.07, 6.987], [2.203, 3.553, 6.224], [0.196, 9.522, 7.343], [6.27, 3.27, 6.064], [4.989, 9.603, 8.057], [3.827, 0.376, 13.349], [9.394, 0.018, 7.257], [8.42, 1.903, 10.351], [4.615, 3.51, 9.716], [2.123, 1.965, 5.919], [5.303, 5.645, 15.205], [6.824, 0.82, 11.987], [5.989, 2.904, 10.318], [6.756, 10.362, 6.341], [8.835, 9.25, 5.073], [4.614, 7.505, 12.011], [6.829, 8.66, 12.668], [10.26, 2.956, 8.714], [2.582, 0.539, 6.506], [6.294, 7.138, 6.564], [2.91, 9.197, 10.364], [7.734, 7.048, 5.883], [5.82, 6.787, 14.204], [8.296, 4.468, 9.925], [7.996, 4.872, 11.509], [6.922, 6.078, 11.804], [6.296, 4.428, 15.131], [1.634, 0.953, 10.555], [10.331, 5.324, 7.495], [3.914, 4.804, 10.42], [1.05, 5.16, 9.813], [8.715, 3.014, 9.229], [3.611, 2.304, 10.054], [3.7, 4.014, 5.816], [5.606, 8.461, 9.015], [8.43, 7.739, 18.832], [2.132, 6.812, 23.204], [5.63, 0.129, 24.731], [0.382, 0.442, 22.905], [5.629, 2.936, 24.669], [7.448, 1.879, 19.168], [9.133, 1.562, 23.199], [5.697, 0.594, 19.381], [9.035, 6.987, 21.095], [2.13, 0.129, 24.726], [3.712, 2.958, 20.551], [7.338, 9.924, 19.15], [5.633, 8.189, 24.677], [5.633, 6.813, 23.208], [6.943, 5.728, 19.144], [3.777, 9.155, 18.746], [3.883, 9.478, 24.303], [2.21, 7.228, 20.948], [0.384, 9.48, 24.301], [8.847, 7.675, 16.314], [3.881, 0.444, 22.911], [9.132, 5.377, 24.729], [5.627, 5.376, 24.731], [7.386, 8.221, 22.726], [2.25, 0.152, 18.42], [0.382, 5.696, 22.909], [9.079, 0.492, 19.376], [1.977, 1.738, 17.066], [2.13, 5.376, 24.724], [3.881, 5.696, 22.909], [2.128, 2.936, 24.664], [7.381, 5.697, 22.916], [0.416, 6.721, 19.178], [3.875, 2.966, 22.714], [0.379, 4.225, 24.293], [5.739, 7.087, 21.109], [0.381, 8.216, 22.723], [8.748, 4.719, 17.464], [0.432, 3.05, 20.579], [3.878, 4.226, 24.295], [5.63, 1.562, 23.202], [9.166, 1.831, 21.089], [9.073, 4.5, 14.75], [7.383, 9.479, 24.307], [5.639, 1.805, 21.073], [2.13, 1.561, 23.195], [7.414, 8.372, 20.543], [2.135, 8.187, 24.672], [9.13, 2.938, 24.668], [0.377, 2.967, 22.71], [7.881, 3.642, 16.044], [2.18, 5.694, 19.159], [10.758, 8.179, 20.612], [9.085, 4.282, 20.396], [7.38, 2.97, 22.716], [7.382, 0.447, 22.917], [9.133, 8.188, 24.681], [7.124, 9.652, 15.929], [2.276, 6.009, 17.117], [7.38, 4.227, 24.3], [7.399, 3.188, 20.659], [4.129, 8.109, 20.602], [3.75, 1.349, 19.29], [9.136, 0.13, 24.728], [9.076, 5.808, 19.007], [2.107, 4.361, 20.754], [5.55, 4.139, 20.339], [3.737, 5.288, 14.868], [2.026, 1.842, 21.114], [3.89, 8.22, 22.721], [1.121, 9.696, 19.708], [9.133, 6.815, 23.209], [1.858, 9.615, 16.791], [5.421, 4.978, 18.537], [1.188, 4.103, 16.066], [4.304, 8.544, 16.062], [1.615, 9.162, 15.129], [6.112, 0.518, 15.808], [9.172, 9.55, 20.792], [5.41, 0.68, 17.335], [4.625, 7.946, 17.498], [5.168, 6.081, 16.843], [2.63, -0.515, 13.95], [10.208, 4.35, 13.482], [9.596, 2.324, 16.574], [5.515, 9.57, 20.73], [7.173, 1.784, 15.608], [0.634, 2.904, 17.221], [0.292, 1.696, 18.98], [3.684, 4.136, 18.768], [4.872, 0.695, 14.557], [2.128, 5.737, 15.37], [-0.089, 2.798, 13.215], [8.182, 8.778, 17.222], [4.106, 6.636, 19.061], [1.93, 7.393, 14.982], [0.71, 4.138, 18.692], [9.398, -0.537, 17.633], [0.115, 9.429, 14.753], [6.211, 8.222, 17.832], [1.218, 5.191, 13.945]]}, "run_times": ["melt and quench of 2 cells with the learned potential PET-MAD, 64 runs (173 atoms): 3,516 to 6,441 s each on 4 vCPUs (AMD EPYC).", "r²SCAN relaxation, 128 runs (173 atoms): 107 to 1,546 s each on 16 vCPUs (AMD EPYC, Intel Xeon).", "HSE06 single point, 4 runs (173 atoms): 647 to 3,188 s each on 16 vCPUs (AMD EPYC, Intel Xeon)."]}